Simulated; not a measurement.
{"formula": "NiRh2Cu", "space_group": "I-4m2", "property": "magnetic ground state among collinear orders", "method": {"name": "r²SCAN", "program": "dft", "known_error": "On metals of V to Ni other than oxides and halides in our tests, it told rightly whether a magnet has a net moment or is an antiferromagnet in 82 of 96, made strong magnets' net moments 14% too large on average, and gave moments to 13 of 22 that have no magnetic order. Its competing phases and elements may have used any of our builds. Put on one zero, their energies agreed within 0.13 meV per atom in nine of ten, but about one magnetic run in fifty ended in another state."}, "notes": ["The moments are spins alone, and a site's is that within a sphere whose radius is about 0.4 of its atom's shortest bond.", "Plain r²SCAN's moments in the antiferromagnetic metals that we tested were about right where the measured ones are large, but 1 to 2 μB too high where those are about 2 μB or less. Plain r²SCAN also gives moments, small or large, to many metals that have no magnetic order."], "caution": "Some of these results are doubtful; see the notes after them.", "structure": {"cell": {"a": 3.654, "c": 7.453}, "sites": [["Ni", "2a", 0, 0, 0], ["Rh", "2b", 0, 0, 0.5], ["Rh", "2c", 0, 0.5, 0.25], ["Cu", "2d", 0, 0.5, 0.75]], "relaxed_in": "r²SCAN", "starting_structure": "a calculated one from the Alexandria database"}, "values": {"magnetic_order": "antiferromagnetic", "kind_of_order_is_decided_in_this_method": false, "net_moment_μB_per_formula_unit": 0.0, "site_moments_μB": {"Ni": [0.33, -0.33]}, "list_of_orders": [{"order": "the ground state's order (spins opposed in half of the Ni–Ni pairs at 3.65 Å)", "energy_meV_per_magnetic_atom": -2.0}, {"order": "no moments", "energy_meV_per_magnetic_atom": 0}]}, "ground_state": {"method": "r²SCAN", "program": "dft", "energy_above_hull_meV_per_atom": 52}, "notes_on_the_results": {"notes": ["By their coarse meshes of k-points, the list's energies can be several meV off.", "The magnetic order is undecided, since the lowest states are too close to rank with confidence. The values are for one of them. Spins are opposed in half of the Ni–Ni pairs at 3.65 Å and in half at 4.53 Å. The spins form alternating (101) layers, 3.3 Å apart. Only some starts reach its moments, and DFT often gives such a metal moments that the real one lacks, so this one's may not be real.", "This is the lowest state found from six collinear starts. The list's distances and energies, per Ni, are from rougher runs with fewer k-points, on the structure relaxed from parallel spins. With the two compared states relaxed and with the full k-points, this state lies 0.6 meV per Ni below the state without moments."]}}